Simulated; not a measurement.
{"formula": "RbCoF3", "space_group": "Pm-3m", "property": "the electronic and static permittivities, Born charges and optical vibrations at Γ", "method": {"name": "the dielectric response, starting from the crystal as relaxed in PBEsol", "program": "our DFT code", "run_in": "PBEsol", "as_run": ["Our DFT code calculated the response to a field and the vibrations at Γ by perturbation theory in PBEsol, for the relaxed crystal, in its magnetic order and averaged over that order's domains."], "by_quantity": ["birefringence: PBEsol, of the electrons alone, at long wavelengths; in size", "refractive index: PBEsol, of the electrons alone, at long wavelengths"], "in_general": "Perturbation theory gives the electronic permittivity and, except in most magnets, the Born charges. Where it can't take the ground state's functional, another stands in. Harmonic vibrations give the ions' part. Against measurements, r²SCAN's electronic permittivity was typically 5% off (HSE06's 2%), at worst 31% high or 66% low, and the top frequency 3%. Across 120 crystals, r²SCAN's static permittivity was typically 4% off below 20, and 21% above. Our DFT code gives the electrons' response and force constants. A repeat uses VASP. Our own scripts take slopes where runs give only forces or Berry phases, impose symmetry and sum rules, find the modes, and apply Gonze and Lee's formulas.", "caveats": ["In our tests r²SCAN's ε∞ was 7% above measurement in GaAs, but 29% in Cu₂O, whose band edge has d states."]}, "notes": ["Our DFT code calculated the response to a field and the vibrations at Γ by perturbation theory in PBEsol, for the relaxed crystal, in its magnetic order and averaged over that order's domains."], "caution": "Some of these results are doubtful; see the notes after them.", "values": {"electronic_permittivity": 3.43, "static_permittivity": 7.8, "refractive_index": 1.853, "birefringence": 0, "lowest_optical_vibration_at_Γ_in_cm⁻¹": 120, "highest_vibration_at_Γ_without_the_longitudinal_shift_in_cm⁻¹": 371, "highest_vibration_at_Γ_with_the_longitudinal_shift_in_cm⁻¹": 446}, "structure": {"cell": {"a": 4.087}, "sites": [["Rb", "1a", 0, 0, 0], ["Co", "1b", 0.5, 0.5, 0.5], ["F", "3c", 0, 0.5, 0.5]], "relaxed_in": "PBEsol", "starting_structure": "a calculated one from the Materials Cloud three-dimensional crystals database, as copied in the data set Massive Atomic Diversity"}, "notes_on_the_results": {"notes": ["Electronic permittivity ε∞, with the ions held: 3.43. Well below the gap and above the vibrations, the mean gives a refractive index of 1.853. In PBEsol, whose gaps are usually too narrow, the least direct gap is only 0.42 eV, so the index and the figures that follow from it may be too large. In our tests r²SCAN's ε∞ was 7% above measurement in GaAs, but 29% in Cu₂O, whose band edge has d states.", "Born charges in e, as means over directions: Rb +1.29, Co +2.38, F −1.23 (principal values −1.97, −0.85 and −0.85).", "Static permittivity, with the ions free and the cell held: 7.84. Of the 4.40 that the ions add to the mean, 2.31 comes from the vibration at 222 cm⁻¹ (kinetic energy 71% F and 28% Co), 1.14 from that at 371 cm⁻¹ (86% F and 14% Co) and 0.95 from that at 120 cm⁻¹ (56% Rb, 29% Co and 15% F). The polar vibrations' mean frequency, weighted by what each adds and taken over inverse squares, is 191 cm⁻¹.", "Optical vibrations at Γ, without the longitudinal shift, in cm⁻¹: 120* (×3), 190 (×3), 222* (×3), 371* (×3). Those marked * are infrared-active. The lowest one's kinetic energy is 56% Rb, 29% Co and 15% F, and the highest one's 86% F and 14% Co. With the field that a long polar wave brings, the highest frequency in any direction is 446 cm⁻¹, and that vibration's kinetic energy is 77% F and 22% Co."], "on_the_method": {"caveats": ["In PBEsol, whose gaps are usually too narrow, the least direct gap is only 0.42 eV, so the index and the figures that follow from it may be too large."]}}, "run_times": {"this_calculation": ["Our DFT code, PBEsol DFPT Γ-point phonons, permittivity and Born charges with their ground state (10 atoms, 7×7×7 k-mesh, 8×8×8 k-mesh for the field's response in a reduced basis, spin-polarised): 2.6 min on 16 vCPUs (AMD EPYC)."]}}